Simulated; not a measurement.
{"formula": "Ca2Zn2Al3", "space_group": "C2/m", "property": "orbital make-up of the electronic states", "method": {"name": "r²SCAN, with Löwdin's projections of the states", "program": "our DFT code", "known_error": "In our tests on 61 crystals, our DFT code and VASP agreed within 0.05 eV on a centre and 1 point on a share nine times in ten, but another choice of orbitals often changes a share by 10 to 60% of itself, and typically moves a centre by 0.1 eV, or by 0.3 for an early metal's d and 0.7 for a metal's p."}, "notes": ["Our DFT code projects the states on free atoms' orbitals, made orthogonal by Löwdin's method, and our own script averages over energy, so counts and shares are approximate.", "A shell's centre is the mean energy of the middle 80% of its filled states, over all its element's atoms, and its marks are the means around their 10% and 90% points. Its count includes its share of the bonds, so a formally empty shell has one too.", "In our tests against measurement (in arXiv:1505.05245 and arXiv:2007.11150), r²SCAN put the d states of Zn and Cd 1.6 to 3.2 eV too high.", "Energies are from the Fermi level, and states are counted down to −17 eV. A shell may have gaps between its marks, so its centre is a mean and needn't be a level. Weight in a distant band can pull a mark far out, and the centre too.", "Densities of states are of both spins, and are converged to about 5%, except beside narrow peaks and in dips. Those at the Fermi level are averaged over about 0.1 eV, so beside a steep edge they take in its tail.", "The rest of the states lies in shells that aren't named, such as most elements' outer s, or in no orbital, as between the atoms. Most metals' empty p shells aren't projected on, so their neighbours' counts and shares take in part of that weight.", "The empty d shell of Ca is projected on for the shares, and not for the counts.", "The d shell of Ca is wide enough to take in part of the neighbours' states, so its weight at the Fermi level can be too high."], "values": {"filled_shells": {"Zn 3d": {"electrons_per_atom": 9.9, "centre_eV": -7.49, "lower_mark_eV": -7.7, "upper_mark_eV": -7.3}, "Al 3p": {"electrons_per_atom": 3.0, "centre_eV": -2.62, "lower_mark_eV": -6.4, "upper_mark_eV": -0.5}}, "states_at_the_fermi_level_per_eV_per_atom": 0.43, "mean_states_per_eV_per_atom_in_ranges_from_the_fermi_level": {"−1.5 to 0 eV": 0.48, "−0.3 to 0 eV": 0.47, "0 to 0.3 eV": 0.4, "0 to 1.5 eV": 0.36}, "shares_at_the_fermi_level_percent": {"Al 3p": 42, "Ca 3d": 34, "Zn 3d": 1, "the rest": 23}, "states_at_the_fermi_level_per_eV_per_atom_of_its_element": {"Ca 3d": 0.52, "Zn 3d": 0.013, "Al 3p": 0.42}}, "structure": {"cell": {"a": 10.808, "b": 4.304, "c": 6.932, "beta": 116.57}, "sites": [["Ca", "4i", 0.3476, 0, 0.221], ["Zn", "4i", 0.3578, 0, 0.7545], ["Al", "2a", 0, 0, 0], ["Al", "4i", 0.1004, 0, 0.4281]], "relaxed_in": "r²SCAN", "starting_structure": "a calculated one from the Alexandria database"}, "ground_state": {"method": "r²SCAN", "program": "our DFT code", "energy_above_hull_meV_per_atom": 71, "magnetic_order": "none"}, "notes_on_the_results": {"notes": ["Within 1.5 eV of the Fermi level the density of states, per eV and atom and averaged over about 0.1 eV, is highest (0.54) at −0.30 eV. Within 1.5 eV of the Fermi level it is lowest (0.28) at +0.70 eV."]}, "run_times": {"this_property": ["Our DFT code, r²SCAN single point with density of states, 2 runs (7 atoms, 486 k-points, 3,179-point k-mesh for the density of states): 23 to 30 s each on 16 vCPUs.", "Of these, the runs added for the analysis of the shells (methods run: r²SCAN) used 8.0 vCPU-minutes.", "Of these, the runs added for the analysis of the Fermi level (methods run: r²SCAN) used 6.1 vCPU-minutes.", "A calculation may also rest on runs that weren't added for it."]}}